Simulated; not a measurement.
{"formula": "Ca12Al14O33", "space_group": "I-4", "property": "relaxed structure and ground state", "method": {"name": "BLYP", "program": "dft", "in_general": "The crystal is relaxed with density functional theory in a plane-wave PAW code, using BLYP, a GGA functional, with spin. DFT starts from a learned potential's guess (PET-MAD or PET-OMat) where that lies near the starting structure, and from the starting structure too where the guess goes far. A few collinear magnetic orders are tried wherever a moment survives, and the relaxation keeps the starting symmetry unless such an order lowers it. All this is at 0 K, for perfectly ordered crystals, without zero-point energy, spin–orbit coupling, a Hubbard U or long-range dispersion forces.", "caveats": ["The real crystal has an extra oxide ion in a sixth of its cages, at random. This is an ordered model of it."]}, "structure": {"cell": {"a": 12.186, "c": 12.077}, "sites": [["Ca", "4e", 0, 0, 0.3239], ["Ca", "4f", 0, 0.5, 0.5143], ["Ca", "8g", 0.1115, 0.2465, 0.1233], ["Ca", "8g", 0.1357, 0.7532, 0.6236], ["Al", "2a", 0, 0, 0], ["Al", "2c", 0, 0.5, 0.25], ["Al", "8g", 0.0167, 0.7696, 0.8567], ["Al", "8g", 0.0181, 0.7298, 0.3926], ["Al", "8g", 0.1259, 0.2505, 0.6256], ["O", "2b", 0, 0, 0.5], ["O", "8g", 0.035, 0.1929, 0.723], ["O", "8g", 0.0371, 0.3078, 0.5251], ["O", "8g", 0.0574, 0.597, 0.3411], ["O", "8g", 0.0592, 0.8934, 0.9208], ["O", "8g", 0.0668, 0.3173, 0.936], ["O", "8g", 0.0693, 0.1949, 0.3078], ["O", "8g", 0.1475, 0.7117, 0.8168], ["O", "8g", 0.1531, 0.7799, 0.4267]], "relaxed_in": "BLYP", "starting_structure": "a calculated one from the Alexandria database", "before_relaxation": {"space_group": "I-4", "cell": {"a": 12.117, "c": 12.015}, "sites": [["Ca", "4e", 0, 0, 0.3227], ["Ca", "4f", 0, 0.5, 0.5141], ["Ca", "8g", 0.1116, 0.2468, 0.1232], ["Ca", "8g", 0.1354, 0.7535, 0.6234], ["Al", "2a", 0, 0, 0], ["Al", "2c", 0, 0.5, 0.25], ["Al", "8g", 0.0167, 0.7694, 0.857], ["Al", "8g", 0.0179, 0.7304, 0.3927], ["Al", "8g", 0.1258, 0.2504, 0.6257], ["O", "2b", 0, 0, 0.5], ["O", "8g", 0.0352, 0.1921, 0.7234], ["O", "8g", 0.037, 0.3082, 0.5253], ["O", "8g", 0.0578, 0.5972, 0.3412], ["O", "8g", 0.0599, 0.8933, 0.9209], ["O", "8g", 0.0672, 0.3179, 0.9366], ["O", "8g", 0.0697, 0.1941, 0.3074], ["O", "8g", 0.1475, 0.7116, 0.8161], ["O", "8g", 0.1533, 0.7797, 0.4272]]}}, "values": {"volume_Å3_per_atom": 15.2, "density_g_per_cm3": 2.57, "formation_energy_eV_per_atom": -3.286, "band_gap_eV": 1.98, "least_direct_gap_eV": 1.98, "magnetic_order": "none"}, "notes_on_the_results": {"notes": ["Relaxed Ca₁₂Al₁₄O₃₃: space group I-4, 59 atoms in the primitive cell, 15.20 Å³ per atom, 2.57 g/cm³", "Neighbours: Ca1 has 5 O (1 at 2.13, 2 at 2.46 and 2 at 2.53 Å) [distorted CaO₅ square pyramid; 2 more O at 3.31 Å]. Ca2, Ca3 and Ca4 have 6 O at 2.34 to 2.57 Å [distorted CaO₆ trigonal prism]. Al1, Al2, Al3, Al4 and Al5 have 4 O at 1.74 to 1.81 Å [AlO₄ tetrahedron, angles 98 to 121°]. O1 has 2 Ca at 2.13 Å (180° apart). O2, O3, O4, O8 and O9 have 2 Al at 1.76 to 1.81 Å (136 to 139° apart) and 2 Ca at 2.39 to 2.57 Å. O5 has 2 Al at 1.77 Å (138° apart) and 1 Ca at 2.34 Å. O6 and O7 have 1 Al at 1.74 to 1.75 Å and 3 Ca at 2.37 to 2.53 Å. The shortest Ca–Al distance is 3.15 Å, Al–Al 3.30 Å and Ca–Ca 3.49 Å.", "Formation energy: −3.286 eV per atom, from fcc Ca (space group Fm-3m), fcc Al (space group Fm-3m) and O₂ molecules.", "Magnetism: no moments survive from a start with parallel spins.", "Band gap (BLYP): 1.98 eV, direct, at Γ."]}, "run_times": {"this_calculation": ["The learned potential PET-MAD, first guess at the structure, which DFT may not use (59 atoms): 22 s on 4 vCPUs (AMD EPYC).", "BLYP single point, 2 runs (59 atoms): 13 s (16 k-points, spin-polarised) and 32 s (45 k-points) on 16 vCPUs (AMD EPYC).", "BLYP relaxation (59 atoms, 16 k-points, 6 steps): 22 s on 16 vCPUs (Intel Xeon).", "BLYP single point with band energies, 2 runs (59 atoms, 16 k-points): 21 s (bands at 14 k-points) and 24 s (bands at 3 k-points) on 16 vCPUs.", "Together these used 31 vCPU-minutes."]}}